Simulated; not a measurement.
{"formula": "Ba2FeO3F", "space_group": "P4/nmm", "property": "surface energy and band edges", "of": {"face": "(0 0 1)", "termination": "F, with Ba at 0.71 Å beneath it as cut"}, "method": {"name": "r²SCAN+U (U = 2.5 eV on Fe) on a slab, with HSE06 for the band edges that are marked so", "program": "dft", "known_error": "Magnets with a gap are untested, and on ten faces of other crystals ionisation energies were on average 0.8 eV too low in r²SCAN and 0.4 eV off in HSE06, and up to 1.7 and 1.1 too low. No slab in those tests had a U."}, "notes": ["The slab was started in the crystal's magnetic order, and no other was tried at the face.", "The moments are sizes, for each element's outermost atoms, however deep those lie. Each is within a sphere whose radius is about 0.4 of its atom's shortest bond, so a change in that bond at the face changes the value by that alone.", "The cut breaks 12.6 Ba–F (2.74 Å) bonds per nm², for the two new faces together.", "With a U, the d or f electrons at a face may have several states, and no other was sought.", "The slab is bare and stoichiometric. A learned potential (PET-OMat) chose its cut and starting positions, from which r²SCAN+U relaxed it, with its middle held. A reconstruction may have been missed.", "The remaining notes are on the crystal's structure and ground state.", "In our tests on oxides, the gap in r²SCAN with a U missed measured ones by 0.5 eV on average, and was about as often too wide as too narrow.", "r²SCAN+U can choose the wrong magnetic order, or give one to a crystal that really has none."], "structure": {"origin_choice": 2, "cell": {"a": 3.977, "c": 14.068}, "sites": [["Ba", "2c", 0.25, 0.25, 0.1044], ["Ba", "2c", 0.25, 0.25, 0.3773], ["Fe", "2c", 0.25, 0.25, 0.7738], ["O", "2c", 0.25, 0.25, 0.9098], ["O", "4f", 0.75, 0.25, 0.25], ["F", "2c", 0.25, 0.25, 0.572]], "relaxed_in": "r²SCAN+U (U = 2.5 eV on Fe)", "starting_structure": "a calculated one from the Open Quantum Materials Database", "slab": {"atoms": 56, "thickness_A": 28.1, "surface_cell": {"a": 5.62, "b": 5.62, "gamma": 90.0}}}, "values": {"surface_energy_J_per_m2": 0.33, "ionisation_energy_eV": 3.81, "electron_affinity_eV": 1.01, "ionisation_energy_hse06_eV": 4.42, "electron_affinity_hse06_eV": 0.61, "gap_at_face_eV": 2.8, "tensile_surface_stress_averaged_over_directions_N_per_m": 0.6, "outer_atoms_move_out_from_slab_middle_A": {"F": -0.15}, "moment_within_spheres_of_topmost_atoms_μB": {"Fe": 3.8}, "their_moment_within_spheres_in_the_crystal_μB": {"Fe": 3.78}}, "ground_state": {"method": "r²SCAN+U", "program": "dft", "energy_above_hull_meV_per_atom": 0, "magnetic_order": "antiferromagnetic"}, "run_times": {"this_property": ["The learned potential PET-OMat, first guess at the structure, which DFT may not use (28 atoms): 8 s on 4 vCPUs (AMD EPYC).", "The learned potential PET-OMat, screening and relaxations of candidate slabs, 4 runs: from 60 s (at most 96 atoms, 1 face) to 5.8 min (at most 200 atoms, 6 faces) on 16 vCPUs, summing to 9.8 min.", "r²SCAN+U relaxation in a fixed cell, 6 runs (spin-polarised, cell with vacuum): from 8 s (28 atoms, 9 k-points, 4 steps) to 4.4 min (140 atoms, 6 k-points, 5 steps) on 16 vCPUs, summing to 8.7 min.", "r²SCAN+U single point, 10 runs (spin-polarised): from 17 s (84 atoms, 2 k-points, cell with vacuum) to 3.8 min (140 atoms, 6 k-points, cell with vacuum) on 16 vCPUs, summing to 12 min.", "r²SCAN+U single point, 2 runs (28 atoms, spin-polarised): 31 s (9 k-points, cell with vacuum) and 66 s (32 k-points) on 4 vCPUs (Intel Xeon).", "r²SCAN+U single point with band energies, 3 runs (spin-polarised, cell with vacuum): from 91 s (56 atoms, 16 k-points, bands at 28 k-points) to 8.6 min (140 atoms, 6 k-points, bands at 17 k-points) on 16 vCPUs (Intel Xeon), summing to 18 min.", "r²SCAN+U single point with band energies (28 atoms, 16 k-points, bands at 1 k-point, spin-polarised): 41 s on 4 vCPUs (Intel Xeon).", "HSE06 single point with band energies (28 atoms, 16 k-points, bands at 5 k-points, spin-polarised): 35 s on 16 vCPUs (AMD EPYC).", "HSE06 single point, 3 runs (spin-polarised, cell with vacuum): from 57 s (28 atoms, 9 k-points) to 8.0 min (84 atoms, 2 k-points) on 16 vCPUs, summing to 14 min.", "Together these used 17 vCPU-hours.", "These runs were for 3 cuts of its faces together."]}}